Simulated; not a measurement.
{"formula": "NaPd2PtSi2", "space_group": "Imm2", "property": "orbital make-up of the electronic states", "method": {"name": "r²SCAN, with Löwdin's projections of the states", "program": "our DFT code", "known_error": "In our tests on 61 crystals, our DFT code and VASP agreed within 0.05 eV on a centre and 1 point on a share nine times in ten, but another choice of orbitals often changes a share by 10 to 60% of itself, and typically moves a centre by 0.1 eV, or by 0.3 for an early metal's d and 0.7 for a metal's p."}, "notes": ["Our DFT code projects the states on free atoms' orbitals, made orthogonal by Löwdin's method, and our own script averages over energy, so counts and shares are approximate.", "A shell's centre is the mean energy of the middle 80% of its filled states, over all its element's atoms, and its marks are the means around their 10% and 90% points. Its count includes its share of the bonds, so a formally empty shell has one too.", "Energies are from the Fermi level, and states are counted down to −12 eV, or −17 for Si 3p. A shell may have gaps between its marks, so its centre is a mean and needn't be a level. Weight in a distant band can pull a mark far out, and the centre too.", "Densities of states are of both spins, and are converged to about 5%, except beside narrow peaks and in dips. Those at the Fermi level are averaged over about 0.1 eV, so beside a steep edge they take in its tail.", "The rest of the states lies in shells that aren't named, such as most elements' outer s, or in no orbital, as between the atoms. Most metals' empty p shells aren't projected on, so their neighbours' counts and shares take in part of that weight.", "These states are calculated without spin–orbit coupling, which would split Pt 5d."], "values": {"filled_shells": {"Pd 4d": {"electrons_per_atom": 9.3, "centre_eV": -3.91, "lower_mark_eV": -6.1, "upper_mark_eV": -2.2}, "Pt 5d": {"electrons_per_atom": 9.1, "centre_eV": -4.03, "lower_mark_eV": -6.5, "upper_mark_eV": -2.1}, "Si 3p": {"electrons_per_atom": 2.9, "centre_eV": -4.46, "lower_mark_eV": -7.7, "upper_mark_eV": -1.1}}, "states_at_the_fermi_level_per_eV_per_atom": 0.22, "mean_states_per_eV_per_atom_in_ranges_from_the_fermi_level": {"−1.5 to 0 eV": 0.26, "−0.3 to 0 eV": 0.26, "0 to 0.3 eV": 0.26, "0 to 1.5 eV": 0.27}, "shares_at_the_fermi_level_percent": {"Si 3p": 35, "Pd 4d": 22, "Pt 5d": 16, "the rest": 28}, "states_at_the_fermi_level_per_eV_per_atom_of_its_element": {"Pd 4d": 0.15, "Pt 5d": 0.22, "Si 3p": 0.23}}, "structure": {"cell": {"a": 7.039, "b": 9.702, "c": 5.744}, "sites": [["Na", "2a", 0, 0, 0], ["Na", "2b", 0, 0.5, 0.4377], ["Pd", "8e", 0.2018, 0.2512, 0.2067], ["Pt", "4c", 0.2856, 0, 0.4506], ["Si", "4d", 0, 0.1494, 0.5068], ["Si", "4d", 0, 0.3074, 0.8805]], "relaxed_in": "r²SCAN", "starting_structure": "a calculated one, made by putting other elements into a structure from the Materials Project or the Crystallography Open Database and relaxing it with the learned potential PET-OMat"}, "ground_state": {"method": "r²SCAN", "program": "our DFT code", "energy_above_hull_meV_per_atom": 0, "magnetic_order": "none"}, "notes_on_the_results": {"notes": ["Within 1.5 eV of the Fermi level the density of states, per eV and atom and averaged over about 0.1 eV, is highest (0.38) at +1.00 eV. Within 1.5 eV of the Fermi level it is lowest (0.17) at −0.50 eV."]}, "run_times": {"this_property": ["Our DFT code, r²SCAN single point with density of states (12 atoms, 8×8×8 k-mesh, 15×15×15 k-mesh for the density of states): 2.0 min on 16 vCPUs (Intel Xeon)."]}}